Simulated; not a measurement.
{"formula": "CaHg2Br6", "space_group": "C2/c", "property": "relaxed structure and formation energy", "method": {"name": "r²SCAN+rVV10", "program": "dft"}, "notes": ["A learned potential took the relaxation's first steps, and DFT finished it. No distortion of lower symmetry was looked for, except any that an order of spins or orbitals brings, so the crystal may be unstable against one.", "The values with spin–orbit coupling rest on a further run, with no atom moved. All the others leave it out.", "The hull is built from a list of measured and predicted phases of these elements, in the same method. Most of those were relaxed by a learned potential and then loosely by DFT, which in a few left the potential's cell as it was.", "A label such as Br1 counts that element's sites, in the structure's order.", "The formation energy is relative to fcc Ca, solid Hg and solid Br₂.", "Our list of phases has no other structure of this formula, so none was compared.", "The gap of a halide in r²SCAN+rVV10 is typically 25 to 35% too narrow, by our tests.", "With spin–orbit coupling a gap in r²SCAN+rVV10 is usually too narrow, so it needn't be nearer the real one than the gap without."], "structure": {"cell": {"a": 13.224, "b": 12.247, "c": 7.296, "beta": 99.97}, "sites": [["Ca", "4e", 0, 0.0945, 0.25], ["Hg", "8f", 0.1679, 0.4141, 0.3154], ["Br", "8f", 0.119, 0.0822, 0.622], ["Br", "8f", 0.1257, 0.2474, 0.0997], ["Br", "8f", 0.1191, 0.3981, 0.6462]], "relaxed_in": "r²SCAN+rVV10", "before_relaxation": {"source": "a calculated one from the Alexandria database", "space_group": "C2/c", "cell": {"a": 13.693, "b": 12.651, "c": 7.545, "beta": 99.67}, "sites": [["Ca", "4e", 0, 0.0978, 0.25], ["Hg", "8f", 0.1775, 0.4139, 0.3227], ["Br", "8f", 0.1145, 0.0761, 0.6139], ["Br", "8f", 0.1255, 0.2506, 0.1145], ["Br", "8f", 0.1258, 0.4047, 0.6461]]}}, "values": {"formation_energy_eV_per_atom": -1.078, "energy_above_hull_meV_per_atom": 50, "cohesive_energy_eV_per_atom": 2.48, "band_gap_eV": 2.21, "gap_is_direct": true, "least_direct_gap_eV": 2.21, "density_g_per_cm3": 5.25, "volume_Å3_per_atom": 32.33, "magnetic_order": "none", "formation_energy_with_spin_orbit_eV_per_atom": -1.076, "band_gap_with_spin_orbit_eV": 2.09, "least_direct_gap_with_spin_orbit_eV": 2.09, "dimensions_of_bonding": 3, "is_polar": false, "nearest_neighbours_Å": {"Hg–Br": 2.58, "Ca–Br": 2.85}, "neighbours": {"Ca": "6 Br (2 at 2.85, 2 at 2.90 and 2 at 2.92 Å) [CaBr₆ octahedron, angles 84 to 98°]", "Hg": "4 Br at 2.58 to 2.78 Å [HgBr₄ tetrahedron, angles 103 to 116°]", "Br1": "1 Hg at 2.78 Å and 2 Ca at 2.90 and 2.92 Å", "Br2": "1 Hg at 2.58 Å and 1 Ca at 2.85 Å", "Br3": "2 Hg at 2.61 and 2.64 Å (107° apart)"}, "lowest_mixture_of_other_formulas": [{"formula": "HgBr2", "space_group": "Cmc2_1", "share_of_atoms": 0.667, "formation_energy_eV_per_atom": -0.542, "structure_is_from": "the Materials Project"}, {"formula": "CaBr2", "space_group": "R-3m", "share_of_atoms": 0.333, "formation_energy_eV_per_atom": -2.298, "structure_is_from": "Alexandria"}], "energy_above_that_mixture_meV_per_atom": 50}, "notes_on_the_results": {"notes": ["Through its 6 Br, Ca shares edges with 2 Ca, and corners with 6 Hg. Through its 4 Br, Hg shares corners with 3 Ca and 2 Hg (Hg–Br–Hg 107°).", "The CaBr₂ in the mixture lies 7 meV per atom below a measured form, which is in space group Pnnm (COD 4031227).", "No moments survive from a start with parallel spins.", "The band gap is direct, at Γ."], "on_the_method": {"known_error": "On compounds with a large volume per atom in our tests, it missed measured formation enthalpies by 0.06 eV per atom and volumes by 1.7% on average. Its competing phases and elements may have used any of our builds. Put on one zero, their energies agreed within 0.13 meV per atom in nine of ten, but about one magnetic run in fifty ended in another state."}}, "run_times": {"relaxation_and_ground_state": ["The learned potential PET-MAD, first guess at the structure, which DFT may not use (18 atoms): 14 s on 4 vCPUs (Intel Xeon).", "r²SCAN+rVV10 single point, 2 runs (18 atoms): 8 s (75 k-points) and 13 s (16 k-points, spin-polarised) on 16 vCPUs.", "r²SCAN+rVV10 single point (18 atoms, 12 k-points): 17 s on 4 vCPUs (Intel Xeon).", "r²SCAN+rVV10 relaxation (18 atoms, 16 k-points, 8 steps): 16 s on 16 vCPUs (Intel Xeon).", "r²SCAN+rVV10 single point with band energies, 2 runs (18 atoms, 24 k-points): 12 s (bands at 5 k-points) and 15 s (bands at 55 k-points) on 16 vCPUs (Intel Xeon).", "r²SCAN+rVV10+SOC single point with band energies, 2 runs (18 atoms, 12 k-points): 21 s (with a search for the band edges over many further k-points) and 35 s (bands at 11 k-points) on 16 vCPUs (Intel Xeon).", "Together these used 34 vCPU-minutes."]}}